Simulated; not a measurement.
{"formula": "Tl2MgSn2S6", "space_group": "C2/m", "property": "relaxed structure and formation energy", "method": {"name": "r²SCAN+rVV10", "program": "our DFT code"}, "notes": ["A learned potential took the relaxation's first steps, and DFT finished it. No distortion of lower symmetry was looked for, except any that an order of spins or orbitals brings, so the crystal may be unstable against one.", "The values with spin–orbit coupling rest on a further run, with no atom moved. All the others leave it out. In our tests on six compounds, our DFT code and VASP differed by 0.01 eV per atom on average in the coupling's effect on the formation energy.", "The hull is built from a list of measured and predicted phases of these elements, in the same method. Most of those were relaxed by a learned potential and then loosely by DFT, which in a few left the potential's cell as it was.", "Without spin–orbit coupling, which lowers free atoms of Tl, Pb, Bi and Po, the cohesive energy is too high.", "A label such as S1 counts that element's sites, in the structure's order.", "Our list of phases has no other structure of this formula, so none was compared.", "Without spin–orbit coupling, a narrow gap in r²SCAN+rVV10 of a compound of Sb, Te, Hg or Tl can be too wide as well as too narrow."], "structure": {"cell": {"a": 6.469, "b": 11.167, "c": 7.813, "beta": 105.46}, "sites": [["Tl", "4g", 0, 0.1626, 0], ["Mg", "2c", 0, 0, 0.5], ["Sn", "4h", 0, 0.3327, 0.5], ["S", "4i", 0.2802, 0, 0.3116], ["S", "8j", 0.231, 0.1697, 0.6909]], "relaxed_in": "r²SCAN+rVV10", "before_relaxation": {"source": "a guess, made by putting other elements into another crystal's structure, and relaxing or resizing it with learned potentials", "space_group": "C2/m", "cell": {"a": 6.498, "b": 11.225, "c": 7.92, "beta": 105.36}, "sites": [["Tl", "4g", 0, 0.1618, 0], ["Mg", "2c", 0, 0, 0.5], ["Sn", "4h", 0, 0.3324, 0.5], ["S", "4i", 0.2798, 0, 0.3171], ["S", "8j", 0.23, 0.1706, 0.6884]]}}, "values": {"formation_energy_eV_per_atom": -0.741, "energy_above_hull_meV_per_atom": 0, "cohesive_energy_eV_per_atom": 3.64, "band_gap_eV": 1.09, "gap_is_direct": false, "least_direct_gap_eV": 1.43, "density_g_per_cm3": 5.27, "volume_Å3_per_atom": 24.73, "magnetic_order": "none", "formation_energy_with_spin_orbit_eV_per_atom": -0.71, "band_gap_with_spin_orbit_eV": 1.05, "least_direct_gap_with_spin_orbit_eV": 1.35, "dimensions_of_bonding": 3, "is_polar": false, "nearest_neighbours_Å": {"Sn–S": 2.56, "Mg–S": 2.62, "Tl–S": 3.16}, "neighbours": {"Tl": "6 S (2 at 3.16, 2 at 3.18 and 2 at 3.19 Å) and 3 Tl (1 at 3.63 and 2 at 3.78 Å)", "Mg": "6 S at 2.62 Å [MgS₆ octahedron, angles 87 to 93°]", "Sn": "6 S (2 at 2.56, 2 at 2.57 and 2 at 2.58 Å) [SnS₆ octahedron]", "S1": "2 Sn at 2.56 Å, 1 Mg at 2.62 Å and 2 Tl at 3.19 Å", "S2": "2 Sn at 2.57 and 2.58 Å, 1 Mg at 2.62 Å and 2 Tl at 3.16 and 3.18 Å"}, "shortest_distances_of_other_pairs_Å": {"Mg–Sn": 3.72, "Sn–Sn": 3.73}, "lowest_mixture_of_other_formulas": [{"formula": "Tl2SnS3", "space_group": "Pnma", "share_of_atoms": 0.545, "formation_energy_eV_per_atom": -0.519, "structure_is_from": "our own calculations"}, {"formula": "SnS2", "space_group": "P-3m1", "share_of_atoms": 0.273, "formation_energy_eV_per_atom": -0.521, "structure_is_from": "the Materials Project"}, {"formula": "MgS", "space_group": "Fm-3m", "share_of_atoms": 0.182, "formation_energy_eV_per_atom": -1.699, "structure_is_from": "the Materials Project"}], "energy_above_that_mixture_meV_per_atom": -6}, "notes_on_the_results": {"notes": ["Through its 6 S, Tl shares edges with 3 Tl, 2 Mg and 4 Sn, and corners with 2 Mg and 4 Sn. Through its 6 S, Mg shares edges with 4 Tl and 6 Sn, and corners with 4 Tl. Through its 6 S, Sn shares edges with 4 Tl, 3 Mg and 3 Sn, and corners with 4 Tl.", "The formation energy is relative to hcp Tl, hcp Mg, grey Sn and orthorhombic S₈.", "The Tl₂SnS₃ in the mixture lies 18 meV per atom below a measured form, which is in space group C2/m (COD 1540278).", "The relaxed crystal is itself among the listed phases, one built by analogy with a form of Na₂MgSn₂S₆.", "No moments survive from a start with parallel spins.", "The band gap is indirect, from the zone-boundary point k = (0, 0, 0.5) to the zone-boundary point k = (0.5, 0.5, 0). The least direct gap lies at the zone-boundary point k = (0, 0, 0.5). Here k is in the reciprocal axes of the conventional cell."], "on_the_method": {"known_error": "On compounds with a large volume per atom in our tests, it missed measured formation enthalpies by 0.06 eV per atom and volumes by 1.7% on average. Its competing phases and elements may have used any of our builds. Put on one zero, their energies agreed within 0.13 meV per atom in nine of ten, but about one magnetic run in fifty ended in another state."}}, "run_times": {"relaxation_and_ground_state": ["The learned potential PET-MAD, first guess at the structure, which DFT may not use (11 atoms): 11 s on 4 vCPUs (AMD EPYC).", "Our DFT code, r²SCAN+rVV10 single point, 2 runs (11 atoms): 4 s (3×3×3 k-mesh) and 16 s (32 k-points, spin-polarised) on 4 vCPUs (AMD EPYC).", "Our DFT code, r²SCAN+rVV10 relaxation, 2 runs (11 atoms): 9 s (32 k-points, 6 steps) and 13 s (180 k-points, 3 steps) on 16 vCPUs (AMD EPYC).", "Our DFT code, r²SCAN+rVV10 single point with band energies, 2 runs (11 atoms, 36 k-points): 7 s (bands at 54 k-points) and 8 s (bands at 84 k-points) on 16 vCPUs (AMD EPYC).", "Our DFT code, r²SCAN+rVV10 single point with band energies (11 atoms, 36 k-points, bands at 15 k-points): 9 s on 4 vCPUs (AMD EPYC).", "Our DFT code, r²SCAN+rVV10+SOC single point with band energies (11 atoms, 3×3×3 k-mesh, bands at 11 k-points): 8 s on 16 vCPUs (AMD EPYC).", "Together these used 15 vCPU-minutes."]}}